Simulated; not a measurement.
{"formula": "Gd3Ag2Al7", "space_group": "R-3m", "property": "magnetic moments under pressure", "method": {"name": "r²SCAN, from cells of slightly less and more volume with the shape and atoms relaxed, at 0 K", "program": "dft", "known_error": "In our tests of r²SCAN on three strongly magnetic metals, the net moment's fall with pressure was within 12% of the measured one in two of them, but three times too small in YFe₂, and in 29 crystals whose d ln m/d ln V was 1 or more, another meta-GGA found no magnetic order in half, and typically differed by a factor of two in the rest."}, "notes": ["The remaining notes are on the crystal's structure and ground state.", "r²SCAN can choose the wrong magnetic order in a metal."], "caution": "The crystal's structure or ground state is in some doubt; see the notes after the results.", "structure": {"cell": {"a": 5.564, "c": 26.307}, "sites": [["Gd", "3a", 0, 0, 0], ["Gd", "6c", 0, 0, 0.1425], ["Ag", "6c", 0, 0, 0.3356], ["Al", "3b", 0, 0, 0.5], ["Al", "18h", 0.1632, 0.8368, 0.2504]], "relaxed_in": "r²SCAN", "starting_structure": "a measured one from the Crystallography Open Database"}, "values": {"log_moment_slope_with_log_volume": 0.08, "hydrostatic_bulk_modulus_GPa": 89.0}, "ground_state": {"method": "r²SCAN", "program": "dft", "energy_above_hull_meV_per_atom": 0, "magnetic_order": "ferromagnetic", "kind_of_order_is_decided_in_this_method": false}, "notes_on_the_results": {"notes": ["With 2% less and more volume (steps of 0.02 in ln V), and the shape and atoms relaxed, in the same magnetic order, the pressure changes by +1.86 and −1.70 GPa, which is a bulk modulus of 89.0 GPa. Each 1% of volume changes a by 0.35% and c by 0.29%.", "The integral of the spin density's size, which is 1.93 μB per atom, changes by −0.15% when squeezed and by +0.16% when stretched, so d ln m/d ln V is 0.08. The net moment changes by −0.006 and +0.006 μB per formula unit.", "The remaining notes are on the crystal's structure and ground state.", "The magnetic order is undecided, since the lowest states are too close to rank with confidence."]}, "run_times": {"this_property": ["r²SCAN relaxation in a fixed cell, 5 runs (12 atoms, 392 k-points, spin-polarised): from 19 s (1 step) to 47 s (3 steps) on 16 vCPUs (Intel Xeon), summing to 2.4 min."]}}